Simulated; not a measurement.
{"formula": "K6Si2O7", "space_group": "P2_1/c", "property": "point defect", "of": {"defect": "Tb on K's site", "site": ["K", "4e", 0.2931, 0.5262, 0.0454]}, "method": {"name": "HSE06 supercell at one k-point, with the atoms held where r²SCAN left them after a search in PBEsol, and corrected for its size, with the 4f electrons of Tb held in the core, as many as Tb³⁺ has", "program": "VASP 6.6.1, with our DFT code for the band gap and the permittivities, and pydefect 0.10.1 for the correction", "known_error": "This sort of defect wasn't checked systematically, but donors' levels deeper than 0.1 eV were 0.3 eV from measured ones on average, and anion vacancies' 0.5 eV; any level at which the 4f shell of Tb gains or loses an electron is missing, and so is any charge that needs one."}, "notes": ["The 4f electrons of Tb are held in the core, so any band edge, level or trapping that they would bring is left out.", "Only the nearest neighbours are listed, so longer bonds may be left out.", "The remaining notes are on the crystal's structure and ground state.", "The gap in r²SCAN is typically 20 to 30% too narrow, by our tests."], "caution": "Some of these results are doubtful; see the notes after them.", "values": {"host_band_gap_eV": 5.25, "stable_charges": [2, 1, 0], "further_charges_may_be_stable": true, "transition_levels": [{"charges": "+2/+1", "above_valence_band_eV": 4.57, "below_conduction_band_eV": 0.68}, {"charges": "+1/0", "above_valence_band_eV": null, "below_conduction_band_eV": null}]}, "structure": {"cell": {"a": 6.436, "b": 8.87, "c": 10.855, "beta": 124.88}, "sites": [["K", "4e", 0.1028, 0.2179, 0.2224], ["K", "4e", 0.2931, 0.5262, 0.0454], ["K", "4e", 0.4708, 0.149, 0.0857], ["Si", "4e", 0.174, 0.636, 0.6263], ["O", "2a", 0, 0, 0], ["O", "4e", 0.0054, 0.2147, 0.4346], ["O", "4e", 0.2391, 0.5818, 0.7878], ["O", "4e", 0.4279, 0.6589, 0.6287]], "relaxed_in": "r²SCAN", "starting_structure": "a measured one from the Crystallography Open Database"}, "ground_state": {"method": "r²SCAN", "program": "our DFT code", "energy_above_hull_meV_per_atom": 0, "magnetic_order": "none"}, "notes_on_the_results": {"notes": ["Charges from +2 to 0 were calculated, in a supercell of 60 atoms whose images lie 10.9 Å apart. There, at one mean-value k-point, away from Γ, VASP relaxed 14 defect structures with PBEsol, and then, with r²SCAN, the best at each charge that the defect held. A relaxation stops, often at its first step in the second functional, once it is predicted to gain under 4 meV more in the first or 8 meV in the second, and that gain is counted. One that runs out of steps may have up to 50 meV left. The size correction (after Kumagai and Oba) uses a static permittivity of 6.3 to 7.8 by axis. Of three sites it is on the one that is lowest at a charge of +2, by 0.01 and 0.89 eV in PBEsol. Its other charges were started only there, and on another site its levels may differ.", "VASP then ran HSE06 on two of the defect's structures and on the perfect cell, with the atoms held. Those are the states that were stable in r²SCAN or might become so, and the hybrid hasn't tested any other charge. The valence-band top is the perfect cell's highest level, moved by r²SCAN's step from its k-point to the true top, and the gap of 5.3 eV is HSE06's by our DFT code.", "As the Fermi level rises through the gap, the defect's charge goes from +2 to +1, then 0. (+2/+1) lies 4.57 eV above the valence-band top and 0.68 eV below the conduction-band bottom. (+1/0) isn't settled: at a charge of 0, a further electron may well be held like the one before it, but this method can't show by how much. It isn't known whether the defect can turn negative.", "Counting from the valence-band top, the study from r²SCAN's energies, in the same gap, has (+2/+1) at 3.99 eV; (+1/0) not settled. That study's energy at a charge of +1 isn't plain r²SCAN's, whose self-interaction tends to spread a carrier. The trapped electron's energy is taken from its orbital, as calculated in the same structure without that carrier. Not all of that study's levels are settled.", "At a charge of +2, it has 6 O at 2.32 to 2.49 Å, where K had 5 O at 2.63 to 2.91 Å, and one O atom has moved 0.8 Å towards the defect's site. At a charge of +1, with one unpaired electron and 46% of the atoms' spin on one Tb, it has 5 O at 2.23 to 2.43 Å, where K had 5 O at 2.63 to 2.91 Å.", "With self-interaction taken out, the study in r²SCAN traps an electron 1.26 eV from the conduction-band bottom, at a charge of +1. Methods can differ by half an eV or more on such a carrier, even on one structure.", "HSE06 often makes so wide a gap too narrow, by a few tenths of an eV or, in the widest, by over 2 eV, so levels may lie further from one edge or both than is given, and one just inside the true gap may be missed."]}, "run_times": {"this_property": ["Our DFT code, r²SCAN single point (30 atoms, 24 k-points): 13 s on 4 vCPUs (AMD EPYC).", "Our DFT code, HSE06 single point (30 atoms, 12 k-points): 91 s on 16 vCPUs (AMD EPYC).", "Our DFT code, r²SCAN single point with band energies (30 atoms, 40 k-points, bands at 4 k-points): 10 s on 16 vCPUs (AMD EPYC).", "Our DFT code, r²SCAN DFPT Γ-point phonons, permittivity and Born charges with their ground state (30 atoms, 24 k-points, further k-points of its own for the field's response): 84 s on 16 vCPUs (AMD EPYC).", "pydefect, finite-size charge corrections, 19 runs: 2 to 3 s each on 4 vCPUs, summing to 42 s.", "Its runs, timed or not, include those on the perfect crystal, and the semilocal search for the defect's structures."]}}